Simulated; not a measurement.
{"formula": "Y5InGe2", "space_group": "I4/mcm", "property": "magnetic ordering temperature, exchange couplings and magnons", "method": {"name": "r²SCAN linear response, with a classical Monte Carlo", "program": "The DFT code and UppASD 6.0.2"}, "notes": ["The spins are turned slightly, with all the electrons free to relax, and the energy is mapped on E = −Σ J e·e over pairs of unit vectors, so a positive J favours parallel spins.", "The response is on a k-mesh of 245 points, with 172 empty bands and a smearing of 0.1 eV.", "The model leaves out anisotropy, which can hold a collinear order against a small gain.", "The Curie–Weiss temperature is much rougher than an ordering temperature, and can have the wrong sign where couplings compete.", "A coupling's neighbours are the number of such pairs that an atom of its first site has, on average.", "An element's sites are numbered as they come in the structure."], "caution": "Some of these results are doubtful; see the notes after them.", "structure": {"cell": {"a": 7.865, "c": 13.796}, "sites": [["Y", "4c", 0, 0, 0], ["Y", "16l", 0.1587, 0.6587, 0.1398], ["In", "4a", 0, 0, 0.25], ["Ge", "8h", 0.3537, 0.8537, 0]], "relaxed_in": "r²SCAN", "starting_structure": "a calculated one from the Alexandria database"}, "values": {"curie_temperature_K": null, "mean_field_temperature_K": null, "curie_weiss_temperature_K": 13, "model_keeps_the_order": false, "magnon_bandwidth_meV": null, "mean_spins_with_what_they_induce_μB": {"Y2": 0.16}, "chief_couplings": [{"pair": "Y2–Y2", "distance_Å": 3.53, "neighbours": 1, "J_meV": 1.13}, {"pair": "Y2–Y2", "distance_Å": 3.66, "neighbours": 1, "J_meV": 0.27}, {"pair": "Y2–Y2", "distance_Å": 3.86, "neighbours": 1, "J_meV": 0.1}, {"pair": "Y2–Y2", "distance_Å": 3.94, "neighbours": 2, "J_meV": 0.71}, {"pair": "Y2–Y2", "distance_Å": 4.19, "neighbours": 4, "J_meV": 0.06}, {"pair": "Y2–Y2", "distance_Å": 5.23, "neighbours": 1, "J_meV": 0.24}, {"pair": "Y2–Y2", "distance_Å": 6.34, "neighbours": 2, "J_meV": -0.32}, {"pair": "Y2–Y2", "distance_Å": 6.34, "neighbours": 2, "J_meV": 0.03}, {"pair": "Y2–Y2", "distance_Å": 9.59, "neighbours": 1, "J_meV": 0.29}]}, "ground_state": {"method": "r²SCAN", "program": "dft", "energy_above_hull_meV_per_atom": 9, "magnetic_order": "ferromagnetic", "kind_of_order_is_decided_in_this_method": false}, "notes_on_the_results": {"notes": ["No d or f shell in it has a moment of over 0.25 μB, so the model takes the atoms with the largest moments for its spins. Such moments needn't act as rigid spins, so its temperatures may be far off.", "In this calculation it is a metal.", "All of one atom's couplings add up to: Y2 +3.36 meV. The model fades them out between 7 and 14 Å, and each sum is of the faded ones, though the chief couplings are given whole.", "Cooled in UppASD, the model ends in a spiral with a period of about 2.6 Å, 0.24 meV per spin below this order. That gain is 12.5% of the cooled state's energy. In that state the Y2–Y2 pairs at 3.66 Å that are parallel in this order have a mean cosine of −0.95, and the Y2–Y2 pairs at 6.34 Å that are parallel in this order have a mean cosine of −0.95.", "In a classical Monte Carlo (UppASD) the cooled state orders at 8.9 K, against 15 K in mean field. Since that state isn't the collinear order that was calculated, neither of its temperatures is given as a value. Couplings from small turns may not hold so far from the calculated order, so they suggest only that turning some spins would lower it. Moments this small change their size as they turn, which the model leaves out, so the temperatures may be wrong by a factor of two or more.", "The remaining notes are on the crystal's structure and ground state.", "The magnetic order is undecided, since a rougher run with opposed spins, which are slight within the atomic spheres, ended near or below parallel spins and wasn't followed up. DFT often gives a metal weak moments that the real one lacks, so this one's may not be real."]}, "run_times": {"this_property": ["r²SCAN single point (16 atoms, 32 k-points, spin-polarised, light settings): 18 s on 4 vCPUs (AMD EPYC).", "r²SCAN single point with exchange couplings (16 atoms, 245 k-points, spin-polarised): 73 min on 16 vCPUs (AMD EPYC).", "UppASD, classical Heisenberg Monte Carlo temperature scan with the model's ground state (8 spins and 808 couplings per cell, supercells of some thousands of spins): 59 s on 16 vCPUs (AMD EPYC).", "Together these used 20 vCPU-hours."]}}